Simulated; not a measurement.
{"formula": "Li2ZnGe", "space_group": "F-43m", "property": "relaxed structure and ground state", "method": {"name": "LDA", "program": "dft", "in_general": "The crystal is relaxed with density functional theory in a plane-wave PAW code, using LDA, the local density approximation, with spin. DFT starts from a learned potential's guess (PET-MAD or PET-OMat) where that lies near the starting structure, and from the starting structure too where the guess goes far. A few collinear magnetic orders are tried wherever a moment survives, and the relaxation keeps the starting symmetry unless such an order lowers it. All this is at 0 K, for perfectly ordered crystals, without zero-point energy, spin–orbit coupling, a Hubbard U or long-range dispersion forces.", "caveats": ["Its PAW files were made for PBE, and in tests two programs' LDA formation energies typically differed by 0.01 eV per atom, and by 0.02 in oxides."]}, "values": {"volume_Å3_per_atom": 13.34, "density_g_per_cm3": 4.73, "formation_energy_eV_per_atom": -0.382, "band_gap_eV": 0.07, "least_direct_gap_eV": 0.76, "magnetic_order": "none"}, "structure": {"cell": {"a": 5.976}, "sites": [["Li", "4a", 0, 0, 0], ["Li", "4c", 0.25, 0.25, 0.25], ["Zn", "4b", 0.5, 0.5, 0.5], ["Ge", "4d", 0.75, 0.75, 0.75]], "relaxed_in": "LDA", "starting_structure": "a measured one from the Crystallography Open Database", "before_relaxation": {"space_group": "F-43m", "cell": {"a": 6.114}, "sites": [["Li", "4a", 0, 0, 0], ["Li", "4c", 0.25, 0.25, 0.25], ["Zn", "4b", 0.5, 0.5, 0.5], ["Ge", "4d", 0.75, 0.75, 0.75]]}}, "measured": ["Measured at an unlisted temperature: a = 6.114 Å (Solid State Sciences 8, 208, 2006; COD 1528672). The relaxed volume is 6.6% smaller."], "notes_on_the_results": {"notes": ["Relaxed Li₂ZnGe: space group F-43m, 4 atoms in the primitive cell, 13.34 Å³ per atom, 4.73 g/cm³", "Neighbours: Li1 has 4 Ge at 2.59 Å, 4 Li at 2.59 Å and 6 Zn at 2.99 Å. Li2 has 4 Zn at 2.59 Å, 4 Li at 2.59 Å and 6 Ge at 2.99 Å. Zn has 10 Li (4 at 2.59 and 6 at 2.99 Å) and 4 Ge at 2.59 Å. Ge has 10 Li (4 at 2.59 and 6 at 2.99 Å) and 4 Zn at 2.59 Å.", "Formation energy: −0.382 eV per atom, from bcc Li (space group Im-3m), hcp Zn (space group P6_3/mmc) and Ge (space group Fd-3m).", "Magnetism: no moments survive from a start with parallel spins.", "Band gap (LDA): 0.07 eV, indirect, from Γ to X. The least direct gap is 0.76 eV, at Γ."]}, "run_times": {"this_calculation": ["LDA single point, 4 runs (4 atoms): from 2 s (6×6×6 k-mesh, spin-polarised) to 3 s (9×9×9 k-mesh, spin-polarised, light settings) on 4 vCPUs (AMD EPYC), summing to 10 s.", "LDA relaxation, 2 runs (4 atoms, 4 steps): 3 s (9×9×9 k-mesh) and 6 s (16×16×16 k-mesh) on 4 vCPUs (AMD EPYC).", "LDA single point with band energies, 2 runs (4 atoms, 9×9×9 k-mesh): 3 s (bands at 13 k-points) and 4 s (bands at 145 k-points) on 4 vCPUs (AMD EPYC).", "Together these used 1.7 vCPU-minutes."]}}